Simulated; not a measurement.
{"material": "Al0.83Sc0.17N with Ga on 50% of the cation sites, stress-free", "series": ["Wurtzites with 24 Ga on cation sites, in a cell of 48 formula units, stress-free: the host changes", "Al0.83Sc0.17N with n Ga on cation sites, in a cell of 48 formula units, stress-free: the number n changes"], "method": "Plane-wave PAW DFT in our DFT code, with static nuclei, in a neutral periodic cell of 48 formula units, Ga24Al16Sc8N48. Structures were searched with the learned potential PET-MAD, which also proposed the steps, and relaxed on r²SCAN+rVV10's forces at the k-point (¼, ¼, ¼). Values in r²SCAN, PBEsol and LDA are each relaxed again in that functional, on its own lattice, and HSE06's are single points on the r²SCAN+rVV10 structures. Energies, gaps and charges are taken on four k-points that include Γ, after a search for lower electronic states, which also tries spin in the main method, and in the others if the gap is narrow. A gap is between the last filled and the first empty level there, a defect's included. The smooth cutoff is centred at 570 eV, or 510 eV in HSE06. The cell's size and c/a are free, and it keeps its hexagonal or cubic shape. The cations are in one fixed quasi-random arrangement. Coordinations are Hoppe's effective ones, with their weighted bond lengths. The layered structure is the wurtzite's own cell, relaxed with each column's mean buckling held at zero, so it needn't be a minimum. Rock salt and zinc blende have a quasi-random arrangement of their own. Two cells' levels are lined up by the mean electrostatic potential at their N atoms. There is no vibrational, surface or interface energy.", "known_errors": ["The checks against measurements give mean differences, for r²SCAN+rVV10 unless another method is named. Our marks were set beforehand. A value's is in brackets, and changes between compositions or stresses have to be within 50% of their size, with 80% going the right way.", "The lattice constant a, against AlScN and GaScN films: 0.8% off on 13 values (mark 1%); the changes are 31% off; 9 of 9 go the right way. This met our marks.", "The ratio c/a, against AlScN, AlBN, GaScN and ZnMgO films: 0.9% off on 20 values (mark 1.5%); the changes are 33% off; 12 of 12 go the right way. This met our marks.", "The HSE06 gap, against AlScN, AlBN, AlYN and ZnMgO films: 12% off on 13 values (mark 10%); the changes are 39% off; 7 of 8 go the right way. This missed our marks.", "The dopant's share past which rock salt is lower than wurtzite, against where it first appears in films: 33% off on 4 values (mark 25%). This missed our marks. It's 49% against 35 to 40% in AlScN, 37% against 58% in ZnMgO, and 19% against 30% in AlCrN.", "Other dopants weren't checked, nor the effects of vacancies or strain.", "VASP's r²SCAN+rVV10 differs by 1% on 7 energies (of 339 meV per formula unit on average).", "In undoped crystals, on 33 energies (of 350 meV per formula unit on average), the differences from the RPA are 3% for r²SCAN+rVV10, 5% for r²SCAN, 9% for PBEsol, 6% for LDA and 4% for HSE06.", "A doped cell's stress-free phases are searched twice, the second time harder. So a lower form may remain.", "Another quasi-random arrangement of the dopants changed 36 energies between phases by 5% on average, and 27 meV per formula unit at most."], "energy_over_the_wurtzite_phase_meV_per_formula_unit": {"layered hexagonal (held flat)": {"r²SCAN+rVV10": 285.1, "r²SCAN": 295.6, "PBEsol": 255.6, "LDA": 258.6, "HSE06": 287.9, "methods_agree_on_the_sign": "yes"}, "rock salt": {"r²SCAN+rVV10": 465.0, "r²SCAN": 516.2, "PBEsol": 410.8, "LDA": 406.4, "HSE06": 501.2, "methods_agree_on_the_sign": "yes"}, "zinc blende": {"r²SCAN+rVV10": 47.1, "r²SCAN": 47.1, "PBEsol": 42.5, "LDA": 42.7, "HSE06": 51.8, "methods_agree_on_the_sign": "yes"}}, "lowest_of_these": {"r²SCAN+rVV10": "wurtzite", "r²SCAN": "wurtzite", "PBEsol": "wurtzite", "LDA": "wurtzite", "HSE06": "wurtzite"}, "changes": {"from": "AlN with Sc on 16.7% of the cation sites, stress-free", "the layered hexagonal (held flat) phase's energy over the wurtzite phase's, in meV per formula unit": {"r²SCAN+rVV10": 142.4, "r²SCAN": 142.3, "PBEsol": 150.3, "LDA": 160.6, "HSE06": 147.3, "methods_agree_on_the_sign": "yes"}, "the rock salt phase's energy over the wurtzite phase's, in meV per formula unit": {"r²SCAN+rVV10": 258.6, "r²SCAN": 266.1, "PBEsol": 292.4, "LDA": 306.8, "HSE06": 296.9, "methods_agree_on_the_sign": "yes"}, "the zinc blende phase's energy over the wurtzite phase's, in meV per formula unit": {"r²SCAN+rVV10": -29.0, "r²SCAN": -28.7, "PBEsol": -28.2, "LDA": -29.9, "HSE06": -28.5, "methods_agree_on_the_sign": "yes"}, "the wurtzite phase's gap, in eV": {"r²SCAN+rVV10": -0.88, "r²SCAN": -0.9, "PBEsol": -0.88, "LDA": -0.64, "HSE06": -0.96, "methods_agree_on_the_sign": "yes"}, "the wurtzite phase's last filled and first empty levels, in eV": {"HSE06": [0.62, -0.34]}}, "phases": {"wurtzite": {"search": "PET-MAD relaxed 51 starts, of which 51 kept this phase, and r²SCAN+rVV10 refined 2.", "r²SCAN+rVV10": {"a_A": 3.21, "c_A": 5.13, "c_over_a": 1.598, "mean_u": 0.382, "least_and_most_buckling_of_a_column_A": [0.42, 0.69], "volume_per_cation_site_A3": 22.89, "by_element": {"Ga": {"coordination": 4.0, "bond_A": 1.951, "bader_charge_e": 1.65}, "Al": {"coordination": 4.0, "bond_A": 1.899, "bader_charge_e": 2.5}, "Sc": {"coordination": 4.0, "bond_A": 2.067, "bader_charge_e": 1.89}, "N": {"coordination": 3.9, "bond_A": 1.944, "bader_charge_e": -1.97}}}, "r²SCAN": {"a_A": 3.215, "c_A": 5.141}, "PBEsol": {"a_A": 3.214, "c_A": 5.136}, "LDA": {"a_A": 3.186, "c_A": 5.091}, "gap_eV": {"r²SCAN+rVV10": 3.38, "r²SCAN": 3.38, "PBEsol": 2.86, "LDA": 3.09, "HSE06": 4.2}}, "layered hexagonal (held flat)": {"r²SCAN+rVV10": {"a_A": 3.372, "c_A": 4.443, "c_over_a": 1.318, "mean_u": 0.5, "least_and_most_buckling_of_a_column_A": [0.0, 0.0], "volume_per_cation_site_A3": 21.87, "by_element": {"Ga": {"coordination": 4.1, "bond_A": 1.982, "bader_charge_e": 1.7}, "Al": {"coordination": 4.3, "bond_A": 1.957, "bader_charge_e": 2.51}, "Sc": {"coordination": 4.7, "bond_A": 2.107, "bader_charge_e": 1.89}, "N": {"coordination": 4.2, "bond_A": 1.991, "bader_charge_e": -2.0}}}, "r²SCAN": {"a_A": 3.374, "c_A": 4.462}, "PBEsol": {"a_A": 3.378, "c_A": 4.443}, "LDA": {"a_A": 3.35, "c_A": 4.399}, "gap_eV": {"r²SCAN+rVV10": 2.53, "r²SCAN": 2.53, "PBEsol": 2.03, "LDA": 2.26, "HSE06": 3.3}, "last_filled_and_first_empty_levels'_shifts_from_the_wurtzite_phase_eV": {"HSE06": [0.97, 0.07]}}, "rock salt": {"search": "PET-MAD relaxed 51 starts, of which 51 kept this phase, and r²SCAN+rVV10 refined 2.", "r²SCAN+rVV10": {"a_A": 4.211, "volume_per_cation_site_A3": 18.67, "by_element": {"Ga": {"coordination": 5.9, "bond_A": 2.105, "bader_charge_e": 1.74}, "Sc": {"coordination": 5.9, "bond_A": 2.171, "bader_charge_e": 1.92}, "Al": {"coordination": 5.9, "bond_A": 2.061, "bader_charge_e": 2.53}, "N": {"coordination": 5.9, "bond_A": 2.098, "bader_charge_e": -2.03}}}, "r²SCAN": {"a_A": 4.218}, "PBEsol": {"a_A": 4.216}, "LDA": {"a_A": 4.18}, "gap_eV": {"r²SCAN+rVV10": 2.5, "r²SCAN": 2.47, "PBEsol": 1.89, "LDA": 1.96, "HSE06": 3.24}, "last_filled_and_first_empty_levels'_shifts_from_the_wurtzite_phase_eV": {"HSE06": [0.66, -0.29]}}, "zinc blende": {"search": "PET-MAD relaxed 51 starts, of which 51 kept this phase, and r²SCAN+rVV10 refined 2.", "r²SCAN+rVV10": {"a_A": 4.51, "volume_per_cation_site_A3": 22.93, "by_element": {"Ga": {"coordination": 4.0, "bond_A": 1.954, "bader_charge_e": 1.63}, "Sc": {"coordination": 4.0, "bond_A": 2.063, "bader_charge_e": 1.88}, "Al": {"coordination": 4.0, "bond_A": 1.9, "bader_charge_e": 2.49}, "N": {"coordination": 3.9, "bond_A": 1.947, "bader_charge_e": -1.96}}}, "r²SCAN": {"a_A": 4.518}, "PBEsol": {"a_A": 4.515}, "LDA": {"a_A": 4.476}, "gap_eV": {"r²SCAN+rVV10": 3.35, "r²SCAN": 3.35, "PBEsol": 2.83, "LDA": 3.05, "HSE06": 4.17}, "last_filled_and_first_empty_levels'_shifts_from_the_wurtzite_phase_eV": {"HSE06": [-0.15, -0.19]}}}, "r²SCAN+rVV10_structure_of_the_wurtzite_phase": {"cell_A": [[9.629, 0.0, 0.0], [0.0, 11.119, 0.0], [0.0, 0.0, 10.26]], "fractional_positions": {"Ga": "0.0028 0.9981 0.0007; 0.1660 0.2490 0.0010; 0.9984 0.9990 0.5008; 0.1624 0.2498 0.5002; 0.9994 0.1654 0.7505; 0.1648 0.4126 0.7541; 0.0036 0.6706 0.2490; 0.9988 0.5004 0.5020; 0.0001 0.6689 0.7513; 0.3299 0.1686 0.2463; 0.5008 0.4073 0.2507; 0.5027 0.2450 0.4997; 0.5001 0.9221 0.2502; 0.4978 0.9187 0.7512; 0.8338 0.2504 0.0019; 0.6710 0.9984 0.5028; 0.8336 0.2495 0.5005; 0.6681 0.1659 0.7505; 0.8383 0.4180 0.7547; 0.6634 0.5005 0.9989; 0.8372 0.9195 0.2502; 0.6718 0.5015 0.5048; 0.8346 0.7497 0.5031; 0.6715 0.6719 0.7532", "Al": "0.9992 0.1635 0.2503; 0.1631 0.4119 0.2470; 0.0060 0.5038 0.9998; 0.1636 0.7528 0.0009; 0.1613 0.9198 0.2476; 0.1619 0.7548 0.4997; 0.1619 0.9192 0.7527; 0.3290 0.9985 0.9998; 0.4977 0.2504 0.0029; 0.3311 0.1616 0.7543; 0.3311 0.4960 0.0079; 0.4971 0.7514 0.9997; 0.5039 0.7525 0.5028; 0.6676 0.1629 0.2514; 0.8404 0.7498 0.9974; 0.8390 0.9157 0.7503", "Sc": "0.3313 0.9995 0.4959; 0.5013 0.4106 0.7484; 0.3295 0.6706 0.2401; 0.3300 0.4991 0.4888; 0.3295 0.6700 0.7502; 0.6672 0.9994 0.9934; 0.8375 0.4143 0.2441; 0.6690 0.6713 0.2459", "N": "0.0034 0.0042 0.1911; 0.1582 0.2494 0.1910; 0.9984 0.1641 0.4368; 0.1523 0.4108 0.4306; 0.9993 0.9988 0.6924; 0.1695 0.2457 0.6928; 0.9992 0.1657 0.9399; 0.1670 0.4182 0.9447; 0.0149 0.5059 0.1830; 0.1574 0.7635 0.1830; 0.0031 0.6673 0.4412; 0.1555 0.9114 0.4315; 0.0030 0.5010 0.6929; 0.1560 0.7619 0.6849; 0.0033 0.6661 0.9423; 0.1692 0.9147 0.9384; 0.3265 0.0001 0.1891; 0.5044 0.2415 0.1879; 0.3315 0.1762 0.4349; 0.5126 0.4108 0.4430; 0.3251 0.0000 0.6990; 0.4947 0.2326 0.6887; 0.3360 0.1640 0.9418; 0.4922 0.4145 0.9508; 0.3296 0.4853 0.1956; 0.5001 0.7623 0.1809; 0.3328 0.6827 0.4482; 0.5105 0.9115 0.4409; 0.3254 0.4959 0.6889; 0.5085 0.7550 0.6872; 0.3307 0.6632 0.9604; 0.4857 0.9114 0.9407; 0.6682 0.0030 0.1952; 0.8332 0.2352 0.1919; 0.6689 0.1637 0.4376; 0.8342 0.4170 0.4460; 0.6736 0.9971 0.6978; 0.8339 0.2514 0.6914; 0.6622 0.1796 0.9392; 0.8401 0.4210 0.9482; 0.6578 0.4959 0.1868; 0.8448 0.7567 0.1811; 0.6643 0.6681 0.4489; 0.8344 0.9150 0.4409; 0.6769 0.5058 0.6956; 0.8364 0.7547 0.6929; 0.6674 0.6729 0.9468; 0.8445 0.9085 0.9336"}}, "run_times": ["one phase's search with PET-MAD, and its r²SCAN+rVV10 relaxations in our DFT code, 6 runs (96 atoms): 103 to 284 s each on 8 vCPUs (AMD EPYC).", "one route's r²SCAN+rVV10 relaxations and elastic bands in our DFT code, with starts and steps from PET-MAD (96 atoms): 828 s on 8 vCPUs (AMD EPYC).", "r²SCAN+rVV10 single points in our DFT code, with a search for lower electronic states and Bader charges (96 atoms): 367 s on 16 vCPUs (AMD EPYC).", "the phases, bands and saddle relaxed again in r²SCAN, in our DFT code, with steps from PET-MAD (96 atoms): 391 s on 8 vCPUs (AMD EPYC).", "r²SCAN single points in our DFT code, with a search for lower electronic states (96 atoms): 195 s on 16 vCPUs (Intel Xeon).", "the phases, bands and saddle relaxed again in PBEsol, in our DFT code, with steps from PET-MAD (96 atoms): 486 s on 8 vCPUs (AMD EPYC).", "PBEsol single points in our DFT code, with a search for lower electronic states (96 atoms): 62 s on 16 vCPUs (AMD EPYC).", "the phases, bands and saddle relaxed again in LDA, in our DFT code, with steps from PET-MAD (96 atoms): 439 s on 8 vCPUs (AMD EPYC).", "LDA single points in our DFT code, with a search for lower electronic states (96 atoms): 47 s on 16 vCPUs (AMD EPYC).", "HSE06 single points in our DFT code, with a search for lower electronic states (96 atoms): 37 s on one H200."]}